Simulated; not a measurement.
{"formula": "FeNi5Pd6", "space_group": "P2/m", "property": "magnetocrystalline anisotropy and orbital moments", "method": {"name": "r²SCAN with spin–orbit coupling, in the projected form, by second variation, summed by tetrahedra", "program": "dft", "known_error": "On 20 ferromagnetic metals in our tests, given their measured structures and orders, it had the measured easy direction for 16 and the anisotropy constant within a factor of two for 10, but another order can reverse its sign. r²SCAN has no unique form for spins that can tilt. On 60 random magnets with small cells, in the DFT code but with smearing, older PAW data and coarser k-meshes, the spin–orbit part in its multicollinear form, which we trust less, differed from the projected form's by a median of 21%, and had the other sign for 6. In the projected form, second variation came within 10% of self-consistent runs for 56 of the 58 of those that had both."}, "notes": ["These values belong to the calculated collinear order, which may well not be the real one, and another order would have others.", "The anisotropy field is 2K/M, the magnetic hardness is √(K/μ₀M²), and the bound on the energy product is for a coercivity as large as that field.", "The anisotropy is for 0 K, and includes the dipolar energy. We haven't tested the orbital moments against measurements.", "An element's sites are numbered as they come in the structure.", "The remaining notes are on the crystal's structure and ground state.", "r²SCAN puts the magnetic metals Cr, Fe and Co too low in energy beside many of their compounds, so one that has been made can seem unstable, most of all where that element is among its competing phases.", "r²SCAN can give a metal moments that are too large, or that the real one lacks, and can choose the wrong order."], "caution": "The crystal's structure or ground state is in some doubt; see the notes after the results.", "values": {"anisotropy_constant_MJ_per_m3": 0.14, "anisotropy_energy_meV_per_magnetic_atom": 0.023, "easy_axis": "[1 0 −0.06]", "hard_axis": "[0.20 0 1]", "direction_is_clear_of_the_k_point_error": true, "anisotropy_field_T": 0.5, "magnetic_hardness_parameter": 0.59, "bound_on_the_energy_product_kJ_per_m3": 103, "spin_magnetisation_T": 0.72, "orbital_moments_μB": {"spins along [1 0 −0.06]": {"Fe": 0.056, "Ni1": 0.068, "Ni2": 0.073, "Ni3": 0.078, "Pd1": 0.031, "Pd2": 0.03}, "spins along b": {"Fe": 0.058, "Ni1": 0.072, "Ni2": 0.077, "Ni3": 0.077, "Pd1": 0.029, "Pd2": 0.03}}}, "structure": {"cell": {"a": 4.484, "b": 5.405, "c": 6.474, "beta": 93.2}, "sites": [["Fe", "1a", 0, 0, 0], ["Ni", "1b", 0, 0.5, 0], ["Ni", "2m", 0.3309, 0, 0.6676], ["Ni", "2n", 0.3301, 0.5, 0.6698], ["Pd", "2j", 0.5, 0.2503, 0], ["Pd", "4o", 0.1684, 0.2506, 0.3339]], "relaxed_in": "r²SCAN", "starting_structure": "a calculated one from the Alexandria database"}, "ground_state": {"method": "r²SCAN", "program": "dft", "energy_above_hull_meV_per_atom": 62, "magnetic_order": "ferromagnetic"}, "notes_on_the_results": {"notes": ["Spin–orbit coupling is added to the collinear state by second variation. In r²SCAN the spin moments within atomic spheres are Fe 3.44, Ni1 0.94, Ni2 0.97, Ni3 0.98, Pd1 0.32, Pd2 0.33 μB. The magnetic atoms are taken to be those of Fe, Ni1, Ni2 and Ni3.", "The easiest direction is [1 0 −0.06]. Spins along b cost 0.0232 meV per magnetic atom more, and along [0.20 0 1], the hardest, 0.0489. The barrier between the first two is K = 0.142 MJ/m³, to within about 0.034 from the k-points and how they are summed.", "In meV per magnetic atom, the energy along b less that along [1 0 −0.06] is made of +0.0273 from spin–orbit coupling in second variation with smearing, −0.0024 from removing the smearing and −0.0018 from the dipolar fields between the atoms (without a sample's shape). Half the change in each element's spin–orbit energy is Fe −0.0213, Ni −0.0144, Pd +0.0645. That splits what two elements cause together equally between them, and would add up to the first part if second order were exact.", "Orbital moments are means over a site's atoms, projected on orthogonalised (Löwdin) atomic orbitals, in second variation, and positive where parallel to the atom's spin.", "The dipolar part is summed over the spin density of the run without spin–orbit coupling. It leaves out each atom's field on itself, taking an atom to be all the points that lie nearest to it. With touching spheres as the atoms, it would be −0.0017 meV per magnetic atom, in place of −0.0018.", "In its projected form, r²SCAN sees the spin density only along the direction that is being tested, so a tilt of the spins away from that direction has no exchange field.", "By the DFT code's own check, the state without spin–orbit coupling may be unstable. No lower one was sought, and it could have another anisotropy.", "The finest k-mesh has 8,505 points. The directions' energies are summed on it by tetrahedra, which have no smearing but converge more slowly with the k-mesh. The density, the spin and orbital moments and the elements' shares have a Gaussian smearing of 0.1 eV. The PAW data and the cutoff, of 561 eV, are the defaults of the DFT code.", "The remaining notes are on the crystal's structure and ground state.", "A non-collinear magnetic order, of which none was calculated, is likely to be lower."]}, "run_times": {"this_property": ["r²SCAN single point (12 atoms, 315 k-points, spin-polarised): 78 s on 8 vCPUs (Intel Xeon).", "NumPy and SciPy, dipolar sum over the spin density: 5 s on 8 vCPUs (Intel Xeon).", "r²SCAN single point with force-theorem magnetic anisotropy, continued from the converged state, 2 runs (12 atoms, 315 k-points, spin-polarised): 9.1 min (2,520-point k-mesh for the non-self-consistent bands) and 22 min (8,505-point k-mesh for the non-self-consistent bands) on 8 vCPUs (Intel Xeon).", "Together these used 4.3 vCPU-hours."]}}